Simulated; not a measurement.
{"series": "Ni in place of Si at the grain boundaries of NiSi2 (fluorite)", "what_changes": "the boundary", "about": "These values are gathered from the members' own records, and the series may have further members that aren't given here. A pair of members is compared in the methods that have both. The methods disagree on it if two put it in opposite orders, each by more than any stated margin, and it's otherwise too close to tell if one is within that margin. Signs are counted likewise. A percentage is null where the mean size is within the margin. Agreement between methods doesn't show that they're right.", "quantities": [{"quantity": "segregation energy, in eV: the guest's lowest form at the boundary less its lowest in the bulk, so negative where it's bound", "methods_and_checks": ["r²SCAN relaxations, from a learned potential's search, with the other methods as single points on those structures, scaled to their own lattices. They're at 0 K, with one guest in a small periodic cell. A guest is kept to its named sort of site, in the bulk too, though it may prefer another. In our tests on 6 cases in conducting compounds, twice the area moved the lowest segregation energy by 0.03 eV on average (3% of the mean size, and at most 0.05 eV), and the change in the work of separation by 0.02 eV on average (2% of the mean size, and at most 0.03 eV). Harder searches on other potentials found a form over 0.05 eV lower, in the bulk or at the boundary, in 1 of 20 random cases, and on the faces in 1 of 20. The wider cells were of NiAl, RuAl and TiN, the searches were in those, ZrN and TaN, and neither had a silicide or an antisite. Too few measurements could be compared to pass or fail our segregation energies in conducting compounds. Against the only one, a loosely measured free energy in NiAl, r²SCAN bound the guest too strongly, by 438% of the measured size."], "members": [{"member": "Σ3 (111)[1-10] symmetric tilt boundary", "r²SCAN": 1.56, "PBEsol": 1.29, "RPBE": 1.01}, {"member": "Σ11 (113)[1-10] symmetric tilt boundary", "r²SCAN": 0.24, "PBEsol": 0.18}, {"member": "Σ5 (310)[001] symmetric tilt boundary", "r²SCAN": 0.26, "PBEsol": 0.19, "RPBE": 0.07}, {"member": "Σ5 (210)[001] symmetric tilt boundary", "r²SCAN": -0.21, "PBEsol": -0.25, "RPBE": -0.35}]}, {"quantity": "change in the ideal work of separation, in eV for each guest, when the boundary is parted into two free faces, with the guest in its lowest form on or just under either face", "methods_and_checks": ["r²SCAN relaxations, from a learned potential's search, with the other methods as single points on those structures, scaled to their own lattices. They're at 0 K, with one guest in a small periodic cell. A guest is kept to its named sort of site, in the bulk too, though it may prefer another. In our tests on 6 cases in conducting compounds, twice the area moved the lowest segregation energy by 0.03 eV on average (3% of the mean size, and at most 0.05 eV), and the change in the work of separation by 0.02 eV on average (2% of the mean size, and at most 0.03 eV). Harder searches on other potentials found a form over 0.05 eV lower, in the bulk or at the boundary, in 1 of 20 random cases, and on the faces in 1 of 20. The wider cells were of NiAl, RuAl and TiN, the searches were in those, ZrN and TaN, and neither had a silicide or an antisite. Too few measurements could be compared to pass or fail our changes to cohesion in conducting compounds. r²SCAN had the right sign for 0 of 2 guests that mechanical tests find to strengthen NiAl's boundaries, or for 2 of 2 with the guest left where the cut finds it. No other compound was checked."], "members": [{"member": "Σ3 (111)[1-10] symmetric tilt boundary", "r²SCAN": -1.31, "PBEsol": -1.13, "RPBE": -0.93}, {"member": "Σ11 (113)[1-10] symmetric tilt boundary", "r²SCAN": 0.67, "PBEsol": 0.49, "RPBE": 0.5}, {"member": "Σ5 (310)[001] symmetric tilt boundary", "note": "A form that counts on the faces moves three or more of the host's atoms by over 0.6 Å in this narrow cell, so its energy may depend on the coverage. So its faces are metastable, and the value of a guest that disturbs them is unsure by up to about 0.9 eV. "}, {"member": "Σ5 (210)[001] symmetric tilt boundary", "r²SCAN": 0.99, "PBEsol": 0.78, "RPBE": 0.71}]}]}